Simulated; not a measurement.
{"formula": "C14H40N6O16", "space_group": "P-1", "property": "spin–orbit splittings at the band edges", "method": {"name": "r²SCAN with spin–orbit coupling", "program": "dft", "known_error": "In our tests on 11 semiconductors with no atom heavier than tellurium, r²SCAN's split-off energies were typically 5% under the measured ones (in Carrier and Wei, arXiv:cond-mat/0403409), while its gaps are usually too narrow, and its spin splittings have had only one test against measurement (Sakano et al., arXiv:1205.3005)."}, "notes": ["The bands, and so the gap, were made self-consistent with spin–orbit coupling, with no atom moved.", "The crystal has an inversion, which with time reversal keeps every level twofold, so no band's spins are split.", "Coordinates of k are in the reciprocal axes of the conventional cell.", "The remaining notes are on the crystal's structure and ground state.", "In a crystal of molecules, the gap in r²SCAN+rVV10 was typically 35 to 45% narrower than by G₀W₀ in our tests."], "values": {"r²SCAN_gap_without_the_coupling_eV": 3.87, "r²SCAN_gap_with_the_coupling_eV": 3.87, "valence_top_at": "zone-boundary point k = (0, 0, 0.5)", "conduction_bottom_at": "Γ", "valence_spin_splitting_meV": 0, "valence_spin_splitting_coefficient_α_eV_Å": 0, "conduction_spin_splitting_meV": 0, "conduction_spin_splitting_coefficient_α_eV_Å": 0}, "structure": {"cell": {"a": 8.476, "b": 9.018, "c": 9.241, "alpha": 65.24, "beta": 71.39, "gamma": 84.38}, "sites": [["C", "2i", 0.0531, 0.4287, 0.4853], ["C", "2i", 0.1792, 0.2155, 0.1085], ["C", "2i", 0.2239, 0.0186, 0.3702], ["C", "2i", 0.2432, 0.2695, 0.9207], ["C", "2i", 0.2571, 0.8079, 0.0537], ["C", "2i", 0.2984, 0.7212, 0.9321], ["C", "2i", 0.34, 0.8972, 0.4489], ["H", "2i", 0.0143, 0.3694, 0.9061], ["H", "2i", 0.0547, 0.1576, 0.1611], ["H", "2i", 0.0814, 0.0643, 0.7938], ["H", "2i", 0.104, 0.9587, 0.4017], ["H", "2i", 0.1994, 0.1759, 0.6303], ["H", "2i", 0.1606, 0.4218, 0.7188], ["H", "2i", 0.1658, 0.5074, 0.8507], ["H", "2i", 0.1741, 0.3181, 0.1435], ["H", "2i", 0.2017, 0.1152, 0.4152], ["H", "2i", 0.2121, 0.6921, 0.4861], ["H", "2i", 0.2354, 0.1684, 0.8874], ["H", "2i", 0.3014, 0.8695, 0.5823], ["H", "2i", 0.3208, 0.0063, 0.1374], ["H", "2i", 0.3723, 0.7577, 0.3081], ["H", "2i", 0.3715, 0.3169, 0.8705], ["H", "2i", 0.4069, 0.1582, 0.1534], ["H", "2i", 0.4075, 0.6585, 0.4998], ["H", "2i", 0.3837, 0.4266, 0.4031], ["H", "2i", 0.4689, 0.9457, 0.393], ["H", "2i", 0.4755, 0.6191, 0.7266], ["O", "2i", 0.0016, 0.3495, 0.4256], ["O", "2i", 0.1079, 0.8296, 0.116], ["O", "2i", 0.1803, 0.646, 0.9342], ["O", "2i", 0.1856, 0.062, 0.711], ["O", "2i", 0.1853, 0.4044, 0.5267], ["O", "2i", 0.3809, 0.8492, 0.0795], ["O", "2i", 0.4467, 0.7315, 0.8404], ["O", "2i", 0.4959, 0.5594, 0.6537], ["N", "2i", 0.14, 0.4016, 0.8422], ["N", "2i", 0.2935, 0.0965, 0.1852], ["N", "2i", 0.3342, 0.7411, 0.4318]], "relaxed_in": "r²SCAN+rVV10", "starting_structure": "a measured one from the Crystallography Open Database"}, "ground_state": {"method": "r²SCAN+rVV10", "program": "dft", "energy_above_hull_meV_per_atom": 101, "magnetic_order": "none"}, "notes_on_the_results": {"notes": ["Without the coupling, neither edge is a threefold level that lies clear of the other bands, so no split-off energy is given.", "The remaining notes are on the crystal's structure and ground state.", "Its volume ends 5% smaller than in the measured structure from which it began. The calculation leaves out thermal and zero-point expansion."]}, "run_times": {"this_property": ["r²SCAN single point, 2 runs (76 atoms): 18 s (18 k-points) and 36 s (64 k-points) on 16 vCPUs (Intel Xeon).", "r²SCAN single point with band energies, 2 runs (76 atoms, 18 k-points): 18 s (bands at 15 k-points) and 22 s (bands at 96 k-points) on 16 vCPUs.", "r²SCAN+SOC single point with band energies (76 atoms, 18 k-points, with a search for the band edges over many further k-points): 3.8 min on 16 vCPUs (AMD EPYC).", "Together these used 86 vCPU-minutes."]}}